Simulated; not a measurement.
{"formula": "C15H11ClO4", "space_group": "P2_1", "property": "electric field gradients and quadrupole couplings", "method": {"name": "r²SCAN+rVV10", "program": "dft", "known_error": "In our tests on 74 crystals, 83 quadrupole couplings of various elements lay typically 10% from the measured ones, and within 25% four times in five, though small ones can be far off."}, "notes": ["The gradients are for atoms at rest. Vzz is the tensor's principal value of largest size. A coupling is the size of eQVzz/h, for the isotope's tabulated quadrupole moment Q (Stone, IAEA, INDC(NDS)-0833, 2021). A site's number counts its element's sites in the structure's order.", "Our tests had no ²H. Where water or a CH₃, NH₃ or NH₄ group turns, a measured coupling is an average, and can be far smaller.", "The remaining notes are on the crystal's structure and ground state.", "In a crystal of molecules, the gap in r²SCAN+rVV10 was typically 35 to 45% narrower than by G₀W₀ in our tests."], "caution": "Some of these results are doubtful; see the notes after them.", "values": {"sites": {"C1": {"Vzz_1e21_V_per_m2": 1.95, "asymmetry": 0.33}, "C2": {"Vzz_1e21_V_per_m2": -3.55, "asymmetry": 0.84}, "C3": {"Vzz_1e21_V_per_m2": -1.41, "asymmetry": 0.81}, "C4": {"Vzz_1e21_V_per_m2": 3.54, "asymmetry": 0.11}, "C5": {"Vzz_1e21_V_per_m2": 3.54, "asymmetry": 0.1}, "C6": {"Vzz_1e21_V_per_m2": 2.68, "asymmetry": 0.29}, "C7": {"Vzz_1e21_V_per_m2": 4.75, "asymmetry": 0.1}, "C8": {"Vzz_1e21_V_per_m2": -3.83, "asymmetry": 0.23}, "C9": {"Vzz_1e21_V_per_m2": 3.44, "asymmetry": 0.09}, "C10": {"Vzz_1e21_V_per_m2": 2.14, "asymmetry": 0.43}, "C11": {"Vzz_1e21_V_per_m2": 2.14, "asymmetry": 0.27}, "C12": {"Vzz_1e21_V_per_m2": 4.39, "asymmetry": 0.15}, "C13": {"Vzz_1e21_V_per_m2": -3.79, "asymmetry": 0.39}, "C14": {"Vzz_1e21_V_per_m2": 2.61, "asymmetry": 0.26}, "C15": {"Vzz_1e21_V_per_m2": 3.25, "asymmetry": 0.04}, "H1": {"Vzz_1e21_V_per_m2": 2.82, "asymmetry": 0.03, "isotope": "2H", "quadrupole_coupling_size_MHz": 0.195, "highest_NQR_line_MHz": 0.148}, "H2": {"Vzz_1e21_V_per_m2": 2.88, "asymmetry": 0.08, "isotope": "2H", "quadrupole_coupling_size_MHz": 0.199, "highest_NQR_line_MHz": 0.153}, "H3": {"Vzz_1e21_V_per_m2": 2.9, "asymmetry": 0.08, "isotope": "2H", "quadrupole_coupling_size_MHz": 0.2, "highest_NQR_line_MHz": 0.154}, "H4": {"Vzz_1e21_V_per_m2": 2.86, "asymmetry": 0.05, "isotope": "2H", "quadrupole_coupling_size_MHz": 0.197, "highest_NQR_line_MHz": 0.15}, "H5": {"Vzz_1e21_V_per_m2": 3.34, "asymmetry": 0.14, "isotope": "2H", "quadrupole_coupling_size_MHz": 0.231, "highest_NQR_line_MHz": 0.182}, "H6": {"Vzz_1e21_V_per_m2": 2.85, "asymmetry": 0.07, "isotope": "2H", "quadrupole_coupling_size_MHz": 0.197, "highest_NQR_line_MHz": 0.151}, "H7": {"Vzz_1e21_V_per_m2": 2.91, "asymmetry": 0.04, "isotope": "2H", "quadrupole_coupling_size_MHz": 0.201, "highest_NQR_line_MHz": 0.153}, "H8": {"Vzz_1e21_V_per_m2": 2.61, "asymmetry": 0.1, "isotope": "2H", "quadrupole_coupling_size_MHz": 0.18, "highest_NQR_line_MHz": 0.14}, "H9": {"Vzz_1e21_V_per_m2": 2.86, "asymmetry": 0.07, "isotope": "2H", "quadrupole_coupling_size_MHz": 0.198, "highest_NQR_line_MHz": 0.152}, "H10": {"Vzz_1e21_V_per_m2": 2.93, "asymmetry": 0.06, "isotope": "2H", "quadrupole_coupling_size_MHz": 0.203, "highest_NQR_line_MHz": 0.155}, "H11": {"Vzz_1e21_V_per_m2": 2.63, "asymmetry": 0.1, "isotope": "2H", "quadrupole_coupling_size_MHz": 0.182, "highest_NQR_line_MHz": 0.141}, "O1": {"Vzz_1e21_V_per_m2": -17.8, "asymmetry": 0.3, "isotope": "17O", "quadrupole_coupling_size_MHz": 11.0, "highest_NQR_line_MHz": 3.25}, "O2": {"Vzz_1e21_V_per_m2": -13.9, "asymmetry": 0.34, "isotope": "17O", "quadrupole_coupling_size_MHz": 8.6, "highest_NQR_line_MHz": 2.53}, "O3": {"Vzz_1e21_V_per_m2": 16.2, "asymmetry": 0.39, "isotope": "17O", "quadrupole_coupling_size_MHz": 10.0, "highest_NQR_line_MHz": 2.93}, "O4": {"Vzz_1e21_V_per_m2": 14.6, "asymmetry": 0.59, "isotope": "17O", "quadrupole_coupling_size_MHz": 9.03, "highest_NQR_line_MHz": 2.56}, "Cl": {"Vzz_1e21_V_per_m2": 34.9, "asymmetry": 0.16, "Vzz_axis": "towards a neighbouring C", "isotope": "35Cl", "quadrupole_coupling_size_MHz": 69.0, "highest_NQR_line_MHz": 34.6}}}, "structure": {"cell": {"a": 5.386, "b": 8.043, "c": 14.324, "beta": 95.93}, "sites": [["C", "2a", -0.0033, 0, 0.1333], ["C", "2a", 0.0476, 0.9633, 0.8395], ["C", "2a", 0.0419, 0.2986, 0.1369], ["C", "2a", 0.083, 0.6543, 0.8397], ["C", "2a", 0.0919, 0.4621, 0.6003], ["C", "2a", 0.1567, 0.6195, 0.5724], ["C", "2a", 0.1728, 0.2021, 0.6906], ["C", "2a", 0.2072, 0.9875, 0.0842], ["C", "2a", 0.2494, 0.285, 0.0861], ["C", "2a", 0.256, 0.3674, 0.6608], ["C", "2a", 0.3323, 0.1311, 0.0602], ["C", "2a", 0.3455, 0.1117, 0.7648], ["C", "2a", 0.3898, 0.6824, 0.6058], ["C", "2a", 0.4441, 0.0917, 0.3332], ["C", "2a", 0.4891, 0.4336, 0.6935], ["H", "2a", 0.0891, 0.9109, 0.424], ["H", "2a", 0.03, 0.692, 0.525], ["H", "2a", 0.1009, 0.3878, 0.8502], ["H", "2a", 0.2448, 0.6638, 0.8012], ["H", "2a", 0.1942, 0.7492, 0.0799], ["H", "2a", 0.265, 0.1442, 0.3076], ["H", "2a", 0.3455, 0.3961, 0.0668], ["H", "2a", 0.3834, 0.1899, 0.8272], ["H", "2a", 0.3779, 0.8626, 0.2606], ["H", "2a", 0.4942, 0.1203, 0.0218], ["H", "2a", 0.5229, 0.0831, 0.7377], ["O", "2a", 0.0254, 0.6411, 0.3405], ["O", "2a", 0.0374, 0.5955, 0.1359], ["O", "2a", 0.2444, 0.9566, 0.7891], ["O", "2a", 0.2976, 0.8398, 0.0594], ["Cl", "2a", 0.4811, 0.8767, 0.57]], "relaxed_in": "r²SCAN+rVV10", "starting_structure": "a measured one from the Crystallography Open Database"}, "ground_state": {"method": "r²SCAN+rVV10", "program": "dft", "energy_above_hull_meV_per_atom": 235, "magnetic_order": "none"}, "notes_on_the_results": {"notes": ["By Löwdin's projections, Cl's p orbital along the axis of Vzz holds 1.27 electrons, and the two across it 1.93 each on average. These counts move charge from anions to cations, so they compare only between sites with like neighbours, and to about 0.03 electron. In our tests such counts followed large changes of a gradient, but not always those of about 10%.", "Where the asymmetry is near 1, Vzz's sign and axis say little.", "The remaining notes are on the crystal's structure and ground state.", "Its volume ends 7% smaller than in the measured structure from which it began. The calculation leaves out thermal and zero-point expansion."]}, "run_times": {"this_property": ["r²SCAN+rVV10 single point with electric field gradients (62 atoms, 60 k-points): 29 s on 16 vCPUs (AMD EPYC).", "r²SCAN+rVV10 single point (62 atoms, 60 k-points): 45 s on 16 vCPUs (AMD EPYC).", "Together these used 20 vCPU-minutes."]}}